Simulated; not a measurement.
{"formula": "Zr2N2Te", "space_group": "P6_3/mmc", "property": "relaxed structure and formation energy", "method": {"name": "r²SCAN", "program": "dft", "known_error": "On compounds other than oxides and halides in our tests, it missed measured formation enthalpies by 0.06 eV per atom and volumes by 1.6% on average. Its competing phases and elements may have used any of our builds. Put on one zero, their energies agreed within 0.13 meV per atom in nine of ten, but about one magnetic run in fifty ended in another state."}, "notes": ["A learned potential took the relaxation's first steps, and DFT finished it. No distortion of lower symmetry was looked for, except any that an order of spins or orbitals brings, so the crystal may be unstable against one.", "The values with spin–orbit coupling rest on a further run, with no atom moved. All the others leave it out.", "The hull is built from a list of measured and predicted phases of these elements, in the same method. Most of those were relaxed by a learned potential and then loosely by DFT, which in a few left the potential's cell as it was.", "In our tests the cohesive energies of 22 transition metals missed by 0.4 eV per atom on average, and a compound carries its elements' errors in proportion.", "The states at the Fermi level are averaged over about 0.1 eV.", "The formation energy is relative to ω-Zr (lower in r²SCAN than its usual form), N₂ molecules and trigonal Te.", "Our list of phases has no other structure of this formula, so none was compared."], "values": {"formation_energy_eV_per_atom": -1.652, "energy_above_hull_meV_per_atom": 0, "cohesive_energy_eV_per_atom": 6.3, "band_gap_eV": 0.0, "states_at_fermi_level_per_eV_per_atom": 0.09, "unenhanced_sommerfeld_coefficient_mJ_per_K2_per_mol_of_atoms": 0.22, "density_g_per_cm3": 6.7, "volume_Å3_per_atom": 16.75, "magnetic_order": "none", "formation_energy_with_spin_orbit_eV_per_atom": -1.65, "band_gap_with_spin_orbit_eV": 0.0, "states_at_fermi_level_with_spin_orbit_per_eV_per_atom": 0.09, "dimensions_of_bonding": 3, "is_polar": false, "nearest_neighbours_Å": {"Zr–N": 2.16, "Zr–Te": 3.1}, "neighbours": {"Zr": "4 N (1 at 2.16 and 3 at 2.17 Å) and 3 Te at 3.10 Å", "N": "4 Zr (1 at 2.16 and 3 at 2.17 Å)", "Te": "6 Zr at 3.10 Å"}, "shortest_distances_of_other_pairs_Å": {"Zr–Zr": 3.33}, "lowest_mixture_of_other_formulas": [{"formula": "Zr4N5", "space_group": "C2/m", "share_of_atoms": 0.72, "formation_energy_eV_per_atom": -1.844, "structure_is_from": "OQMD"}, {"formula": "ZrTe2", "space_group": "P-3m1", "share_of_atoms": 0.2, "formation_energy_eV_per_atom": -1.065, "structure_is_from": "the Materials Project"}, {"formula": "ZrTe5", "space_group": "Cmcm", "share_of_atoms": 0.08, "formation_energy_eV_per_atom": -0.583, "structure_is_from": "the Materials Project"}], "energy_above_that_mixture_meV_per_atom": -65}, "structure": {"cell": {"a": 3.704, "c": 14.097}, "sites": [["Zr", "4f", "1/3", "2/3", 0.0906], ["N", "4f", "1/3", "2/3", 0.5625], ["Te", "2b", 0, 0, 0.25]], "relaxed_in": "r²SCAN", "before_relaxation": {"source": "a calculated one, made by putting other elements into a structure from the Materials Project or the Crystallography Open Database and relaxing it with the learned potential PET-OMat", "space_group": "P6_3/mmc", "cell": {"a": 3.705, "c": 14.142}, "sites": [["Zr", "4f", "1/3", "2/3", 0.0913], ["N", "4f", "1/3", "2/3", 0.5629], ["Te", "2b", 0, 0, 0.25]]}}, "notes_on_the_results": {"notes": ["Through its 4 N and 3 Te, Zr shares a face with 1 Zr, edges with 9 Zr, and corners with 6 Zr.", "The relaxed crystal is itself among the listed phases, one built by analogy with a form of Zr₂N₂Se.", "No lower state came from starting with parallel spins.", "It has no gap, as the valence and conduction bands overlap, by at least 0.61 eV.", "With spin–orbit coupling it has no gap, as the valence and conduction bands overlap by at least 0.88 eV. Without it there is none, as they overlap by at least 0.61 eV. The two overlaps come from different k-points, so a change in them needn't all be the coupling's."]}, "run_times": {"relaxation_and_ground_state": ["The learned potential PET-MAD, first guess at the structure, which DFT may not use (10 atoms): 10 s on 4 vCPUs (AMD EPYC).", "r²SCAN single point, 5 runs (10 atoms): from 10 s (300 k-points, spin-polarised, light settings) to 26 s (676 k-points) on 4 vCPUs, summing to 77 s.", "r²SCAN relaxation (10 atoms, 300 k-points, 5 steps): 16 s on 4 vCPUs (Intel Xeon Platinum 8488C).", "r²SCAN single point with band energies, 3 runs (10 atoms, 363 k-points): from 11 s (bands at 124 k-points) to 40 s (bands at 388 k-points) on 4 vCPUs, summing to 74 s.", "r²SCAN single point with density of states (10 atoms, 128 k-points, 1,024-point k-mesh for the density of states): 6 s on 4 vCPUs (AMD EPYC 9R45).", "r²SCAN+SOC single point with density of states (10 atoms, 128 k-points, 1,024-point k-mesh for the density of states): 25 s on 4 vCPUs (Intel Xeon 6975P-C).", "r²SCAN+SOC single point with band energies (10 atoms, 128 k-points, bands at 10 k-points): 20 s on 4 vCPUs (Intel Xeon 6975P-C).", "Together these used 15 vCPU-minutes."]}}